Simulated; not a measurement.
{"material": "amorphous Ga₀.₆Ta₀.₄O₁.₆₃N₀.₁₈ on 4H-SiC", "family": "amorphous insulators on GaN and silicon carbide", "design": {"channel": "4H-SiC", "host": "Ga", "guest": "Ta", "share": 0.4, "nitrogen": 0.1}, "what": "one cell of amorphous Ga₀.₆Ta₀.₄O₁.₆₃N₀.₁₈", "formula": "Ga24Ta16N8O64", "method": "Quenched from the melt with the learned potential PET-MAD, which also gave the vibrations, and relaxed with its cell in r²SCAN (our DFT code). The gap with vibrations is from one snapshot, so its difference from the gap at rest is noisy. A gap is at Γ. It passes over one filled level for every 20 anions, and up to as many empty ones that are spread over fewer than ten atoms. The optical permittivity is from r²SCAN in VASP.", "check_against_measurements": {"summary": "Barriers for holes were compared with 18 photoemission values from three groups, mostly of simple oxides on GaN. A change of insulator within one group's values was 0.63 eV off, against 1.03 eV for predicting no change, but among the metal oxides alone it was hardly better than predicting no change. Barriers for electrons failed the same check (1.6 eV off, no better than no change), and oxynitrides, the interface's own dipole and the other properties are unchecked.", "properties": {"barrier for holes": {"bar": "missed, with an error in a change of 0.63 eV, where 0.5 was allowed and predicting no change gives 1.03", "least_change_taken_as_resolved": "0.65 eV"}}, "failed": {"barrier for electrons": "an error in a change of 1.63 eV, against a bar of 0.50 and 1.60 for predicting no change"}}, "known_limit": "Against 12 measured cases on GaN and SiC, ten of this method's conduction edges were within about 0.8 eV, as often high as low. MgO's was about 3 eV too low, and that of an oxide of Al and Ti 1.5 eV too high. So a change in the barrier for electrons between insulators was no better than predicting none.", "caveats": ["By our own rule, a cell is partly crystallised if its cations' strongest Bragg peak is over half a perfect crystal's. Glassy ones have 0.15 to 0.4 of it, and some lie between.", "The hybrid's gaps of these glasses can miss those of real films by about 2 eV either way. Silica's is 9.9 eV against a measured 8.9 (Afanas'ev and Stesmans, 2000), and MgO's barriers on GaN are 2.3 eV for holes and 0.1 for electrons, against a measured 1.2 and 2.8 (Supardan and colleagues, 2019)."], "quench_ps": 14.7, "partly_crystallised": false, "density_g_cm3": 5.869, "optical_permittivity_zz": 3.551, "gap_ev": {"r2scan": 3.429, "hse06": 4.384, "dielectric_dependent_pbe0": 5.407, "dielectric_dependent_pbe0_with_vibrations": 5.474}, "cations": {"Ga": {"anions_around": 4.208, "median_bond_angstrom": 1.879}, "Ta": {"anions_around": 5.312, "median_bond_angstrom": 1.959}}, "largest_force_left_ev_angstrom": 0.047, "structure_from_learned_potential": {"lattice_angstrom": [[11.746, 0.0, 0.0], [0.0, 11.746, 0.0], [0.0, 0.0, 11.746]], "sites_fractional": [["O", 0.4738, 0.7055, 0.6064], ["Ga", 0.8657, 0.7173, 0.4999], ["Ga", 0.3828, 0.2259, 0.878], ["Ga", 0.3408, 0.2124, 0.5088], ["Ta", 0.9929, 0.9392, 0.1479], ["O", 0.2641, 0.2791, 0.9588], ["O", 0.9509, 0.358, 0.2275], ["O", 0.058, 0.3006, 0.7354], ["Ta", 0.9911, 0.2457, 0.8643], ["N", 0.2527, 0.7362, 0.1209], ["O", 0.8624, 0.7578, 0.8436], ["Ta", 0.4957, 0.0664, 0.6897], ["Ga", 0.2012, 0.7678, 0.2726], ["O", 0.6704, 0.4473, 0.7547], ["O", 0.5064, 0.4409, 0.5805], ["O", 0.7167, 0.3289, 0.5875], ["O", 0.7732, 0.9755, 0.7742], ["O", 0.6973, 0.7284, 0.1974], ["O", 0.2861, 0.9909, 0.9437], ["Ga", 0.1202, 0.7315, 0.0388], ["Ta", 0.7263, 0.8373, 0.8322], ["Ta", 0.4734, 0.6945, 0.7871], ["Ga", 0.3687, 0.7016, 0.4899], ["Ga", 0.6375, 0.7091, 0.576], ["O", 0.6214, 0.1785, 0.7399], ["O", 0.4, 0.9747, 0.5925], ["Ta", 0.5769, 0.336, 0.675], ["N", 0.673, 0.0372, 0.1486], ["O", 0.7468, 0.8262, 0.5203], ["Ga", 0.2104, 0.6067, 0.6856], ["O", 0.9492, 0.3527, 0.9777], ["Ga", 0.4841, 0.4555, 0.929], ["O", 0.5348, 0.9771, 0.819], ["O", 0.4723, 0.215, 0.5951], ["O", 0.9047, 0.517, 0.7706], ["O", 0.1994, 0.266, 0.218], ["Ta", 0.6066, 0.6168, 0.2808], ["N", 0.8724, 0.8348, 0.146], ["Ta", 0.8017, 0.4709, 0.6575], ["O", 0.0627, 0.6288, 0.9299], ["Ga", 0.4585, 0.4432, 0.435], ["O", 0.8464, 0.2112, 0.823], ["Ga", 0.9681, 0.6541, 0.8057], ["Ta", 0.2577, 0.3687, 0.0935], ["O", 0.8945, 0.6903, 0.3499], ["O", 0.2432, 0.7279, 0.5857], ["O", 0.1915, 0.9303, 0.5046], ["N", 0.7245, 0.2742, 0.1565], ["Ta", 0.4373, 0.9553, 0.9575], ["Ga", 0.0661, 0.3003, 0.3081], ["O", 0.1253, 0.4433, 0.0655], ["O", 0.2151, 0.2467, 0.5875], ["O", 0.5086, 0.1597, 0.2459], ["O", 0.0122, 0.6579, 0.1395], ["O", 0.3564, 0.4913, 0.0148], ["Ga", 0.7808, 0.13, 0.236], ["O", 0.3666, 0.1227, 0.7674], ["O", 0.9207, 0.3813, 0.5745], ["O", 0.1409, 0.6589, 0.361], ["O", 0.0831, 0.6953, 0.7126], ["O", 0.0982, 0.8911, 0.2528], ["O", 0.7543, 0.5316, 0.2691], ["N", 0.3142, 0.1063, 0.3861], ["O", 0.5388, 0.5907, 0.884], ["O", 0.3535, 0.5589, 0.4317], ["O", 0.7717, 0.0237, 0.3591], ["O", 0.9271, 0.0808, 0.1776], ["Ga", 0.7235, 0.889, 0.1153], ["Ga", 0.5416, 0.0028, 0.2341], ["Ga", 0.342, 0.6077, 0.1254], ["N", 0.6285, 0.754, 0.7359], ["O", 0.1578, 0.4809, 0.6193], ["O", 0.5763, 0.4503, 0.3311], ["O", 0.4847, 0.625, 0.1854], ["O", 0.6116, 0.0229, 0.5715], ["O", 0.5719, 0.3603, 0.0151], ["Ga", 0.8612, 0.2435, 0.5007], ["Ta", 0.5594, 0.2266, 0.0978], ["Ga", 0.2148, 0.5273, 0.3551], ["Ta", 0.3514, 0.9609, 0.4403], ["O", 0.4599, 0.9365, 0.1109], ["O", 0.1323, 0.4076, 0.4101], ["O", 0.0717, 0.8886, 0.0055], ["O", 0.9755, 0.8149, 0.5508], ["N", 0.8413, 0.1056, 0.5822], ["O", 0.0171, 0.2366, 0.4471], ["O", 0.6619, 0.848, 0.9779], ["O", 0.8541, 0.524, 0.0824], ["O", 0.5772, 0.6823, 0.4187], ["O", 0.4089, 0.2961, 0.1431], ["Ga", 0.3556, 0.2191, 0.2777], ["Ga", 0.7152, 0.3733, 0.2946], ["Ga", 0.8541, 0.3598, 0.1069], ["Ta", 0.7504, 0.991, 0.5081], ["O", 0.4975, 0.9463, 0.3682], ["O", 0.1234, 0.9265, 0.7456], ["O", 0.4222, 0.8044, 0.8923], ["O", 0.337, 0.6079, 0.7695], ["N", 0.7724, 0.6048, 0.5714], ["O", 0.2856, 0.4885, 0.2196], ["Ga", 0.7696, 0.1219, 0.7236], ["Ga", 0.0013, 0.5229, 0.0308], ["O", 0.4827, 0.1366, 0.9801], ["O", 0.3711, 0.3231, 0.3985], ["Ga", 0.1404, 0.9807, 0.8888], ["Ta", 0.0947, 0.3453, 0.5695], ["Ta", 0.1195, 0.84, 0.6113], ["Ta", 0.8605, 0.6635, 0.2016], ["O", 0.7756, 0.2526, 0.3703], ["O", 0.0604, 0.1119, 0.9125], ["O", 0.4623, 0.3483, 0.8121], ["O", 0.3275, 0.805, 0.3729]]}, "structure_after_r2scan": {"lattice_angstrom": [[11.823, 0.094, 0.086], [0.094, 11.8, -0.107], [0.086, -0.107, 11.572]], "sites_fractional": [["O", 0.4596, 0.7134, 0.6014], ["Ga", 0.858, 0.7188, 0.5007], ["Ga", 0.3992, 0.2272, 0.8748], ["Ga", 0.3423, 0.2154, 0.5152], ["Ta", 0.9927, 0.9326, 0.1512], ["O", 0.2783, 0.2736, 0.9585], ["O", 0.9532, 0.356, 0.2303], ["O", 0.0342, 0.2813, 0.729], ["Ta", 0.9851, 0.2322, 0.8704], ["N", 0.2501, 0.7334, 0.1188], ["O", 0.8438, 0.7584, 0.8428], ["Ta", 0.5265, 0.0584, 0.6712], ["Ga", 0.1971, 0.7677, 0.2718], ["O", 0.6705, 0.4438, 0.7577], ["O", 0.5042, 0.4386, 0.5825], ["O", 0.7171, 0.3356, 0.5776], ["O", 0.7854, 0.9558, 0.7337], ["O", 0.703, 0.7151, 0.1957], ["O", 0.283, 0.9945, 0.9519], ["Ga", 0.1196, 0.7239, 0.0351], ["Ta", 0.7107, 0.8428, 0.8233], ["Ta", 0.4565, 0.7007, 0.7787], ["Ga", 0.3505, 0.706, 0.4908], ["Ga", 0.6302, 0.711, 0.5714], ["O", 0.6335, 0.1805, 0.7339], ["O", 0.4112, 0.9798, 0.5854], ["Ta", 0.5828, 0.3358, 0.6721], ["N", 0.686, 0.019, 0.1744], ["O", 0.7327, 0.8184, 0.509], ["Ga", 0.186, 0.6184, 0.6853], ["O", 0.9442, 0.3493, 0.9754], ["Ga", 0.4838, 0.4621, 0.9278], ["O", 0.5696, 0.9719, 0.807], ["O", 0.4731, 0.2076, 0.6035], ["O", 0.8994, 0.5164, 0.776], ["O", 0.202, 0.2689, 0.2173], ["Ta", 0.6078, 0.607, 0.2769], ["N", 0.8787, 0.8228, 0.1509], ["Ta", 0.801, 0.474, 0.6577], ["O", 0.0583, 0.6294, 0.9181], ["Ga", 0.4552, 0.4478, 0.4362], ["O", 0.8442, 0.173, 0.8591], ["Ga", 0.9517, 0.6589, 0.8035], ["Ta", 0.2572, 0.3698, 0.0897], ["O", 0.903, 0.6797, 0.3546], ["O", 0.2225, 0.7374, 0.5847], ["O", 0.1844, 0.9408, 0.5112], ["N", 0.7252, 0.2739, 0.1588], ["Ta", 0.4384, 0.978, 0.9333], ["Ga", 0.0693, 0.3013, 0.31], ["O", 0.1243, 0.4363, 0.0484], ["O", 0.2201, 0.2563, 0.6], ["O", 0.5067, 0.1644, 0.2404], ["O", 0.0169, 0.647, 0.1365], ["O", 0.3512, 0.4912, 0.0108], ["Ga", 0.7868, 0.1186, 0.2485], ["O", 0.4017, 0.0949, 0.7955], ["O", 0.9194, 0.3871, 0.5699], ["O", 0.1392, 0.6638, 0.3676], ["O", 0.049, 0.7022, 0.6897], ["O", 0.0974, 0.8922, 0.2586], ["O", 0.7572, 0.5227, 0.2748], ["N", 0.3114, 0.1127, 0.3892], ["O", 0.5183, 0.5994, 0.8798], ["O", 0.3455, 0.56, 0.4366], ["O", 0.8224, 0.014, 0.3781], ["O", 0.9286, 0.0762, 0.173], ["Ga", 0.7293, 0.8756, 0.1231], ["Ga", 0.5379, 0.0085, 0.2216], ["Ga", 0.3415, 0.6067, 0.1254], ["N", 0.618, 0.7471, 0.7331], ["O", 0.1418, 0.4818, 0.6357], ["O", 0.5752, 0.4436, 0.3305], ["O", 0.4835, 0.6174, 0.185], ["O", 0.6423, 0.0164, 0.5655], ["O", 0.5754, 0.3837, 0.0227], ["Ga", 0.8662, 0.2442, 0.5027], ["Ta", 0.5617, 0.249, 0.1019], ["Ga", 0.2083, 0.5289, 0.3585], ["Ta", 0.3471, 0.9657, 0.4376], ["O", 0.4667, 0.9574, 0.0866], ["O", 0.1312, 0.4096, 0.4159], ["O", 0.0711, 0.8813, 0.0058], ["O", 0.9459, 0.8539, 0.5458], ["N", 0.8553, 0.1163, 0.593], ["O", 0.0237, 0.2357, 0.4496], ["O", 0.6695, 0.8516, 0.9796], ["O", 0.8566, 0.5205, 0.0826], ["O", 0.5765, 0.6707, 0.4174], ["O", 0.4108, 0.3132, 0.1506], ["Ga", 0.3553, 0.224, 0.2788], ["Ga", 0.7173, 0.3669, 0.3018], ["Ga", 0.8547, 0.3579, 0.1112], ["Ta", 0.8024, 0.9741, 0.5255], ["O", 0.4811, 0.947, 0.3509], ["O", 0.1165, 0.9251, 0.7502], ["O", 0.4184, 0.8268, 0.8711], ["O", 0.312, 0.6303, 0.7688], ["N", 0.772, 0.6065, 0.575], ["O", 0.2741, 0.4929, 0.2174], ["Ga", 0.7783, 0.1139, 0.7327], ["Ga", 0.0005, 0.5183, 0.0186], ["O", 0.5068, 0.1547, 0.9804], ["O", 0.3728, 0.3244, 0.4049], ["Ga", 0.1429, 0.978, 0.8969], ["Ta", 0.0921, 0.3451, 0.5758], ["Ta", 0.1013, 0.8531, 0.6081], ["Ta", 0.8655, 0.6541, 0.2042], ["O", 0.7795, 0.2419, 0.3712], ["O", 0.07, 0.1128, 0.9248], ["O", 0.4681, 0.3504, 0.8113], ["O", 0.3183, 0.8082, 0.3741]]}, "run_times": ["r²SCAN and HSE06 on the channel's crystal in our DFT code (8 atoms): 8 s on 16 vCPUs (Intel Xeon).", "melt, quench and vibrations of the glass with PET-MAD, 6 runs (112 atoms): 1,549 to 3,136 s each on 4 vCPUs (AMD EPYC).", "r²SCAN relaxation of the glass in our DFT code, 6 runs (112 atoms): 292 to 611 s each on 16 vCPUs (Intel Xeon).", "levels of the glass in our DFT code, once with HSE06 and twice with dielectric-dependent PBE0, 6 runs (112 atoms): 520 to 586 s each on 16 vCPUs (Intel Xeon).", "melt and quench of the insulator on the channel with PET-MAD, 10 runs (286 atoms): 770 to 1,953 s each on 16 vCPUs (AMD EPYC, Intel Xeon).", "r²SCAN relaxation of the stack in our DFT code, 10 runs (382 atoms): 213 to 625 s each on 16 vCPUs (Intel Xeon)."]}